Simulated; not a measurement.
{"formula": "MgRhTeO6", "space_group": "P-31c", "property": "magnetic ground state among collinear orders", "method": {"name": "r²SCAN", "program": "dft", "known_error": "On oxides and halides that come out as metals without a U in our tests, it told rightly whether a magnet has a net moment or is an antiferromagnet in 25 of 44, and gave moments to 32 of 38 that have no magnetic order. Its competing phases and elements may have used one too. Put on one zero, their energies agreed within 0.13 meV per atom in nine of ten, but about one magnetic run in fifty ended in another state."}, "notes": ["The moments are spins alone, and a site's is that within a sphere whose radius is about 0.4 of its atom's shortest bond. That holds only a third to three quarters of a 4d or 5d ion's spin.", "The values with spin–orbit coupling rest on a further run, with no atom moved and the spins started along c. All the others leave it out.", "Without a U, r²SCAN can turn an insulating oxide or halide with moments into a metal.", "The magnetic orders were compared without spin–orbit coupling, which is strong on Rh, and can change which is lowest.", "r²SCAN can give a metal moments that are too large, or that the real one lacks, and can choose the wrong order."], "caution": "Some of these results are doubtful; see the notes after them.", "structure": {"cell": {"a": 5.1, "c": 8.914}, "sites": [["Mg", "2b", 0, 0, 0], ["Rh", "2c", "1/3", "2/3", 0.25], ["Te", "2d", "2/3", "1/3", 0.25], ["O", "12i", 0.0068, 0.3519, 0.6329]], "relaxed_in": "r²SCAN", "starting_structure": "a calculated one from the Alexandria database"}, "values": {"magnetic_order": "ferromagnetic", "kind_of_order_is_decided_in_this_method": true, "net_moment_μB_per_formula_unit": 1.0, "magnetisation_T": 0.12, "site_moments_μB": {"Rh": 0.45, "O": 0.07}, "spin_polarisation_at_fermi_level_percent": -100, "whole_band_gap_of_the_insulating_spin_eV": 2.77, "with_spin_orbit": {"sizes_of_spin_moments_μB": {"Rh": 0.44}, "net_spin_moment_μB_per_formula_unit": 0.98}, "without_it_on_the_same_k_points": {"sizes_of_spin_moments_μB": {"Rh": 0.45}, "net_spin_moment_μB_per_formula_unit": 1.0}, "list_of_orders": [{"order": "parallel spins", "energy_meV_per_magnetic_atom": 0}, {"order": "spins opposed in none of the Rh–Rh pairs at 5.10 Å, half at 5.34 Å and half at 7.39 Å", "energy_meV_per_magnetic_atom": 4.6}, {"order": "spins opposed in none of the Rh–Rh pairs at 5.10 Å, all at 5.34 Å and all at 7.39 Å", "energy_meV_per_magnetic_atom": 8.2}, {"order": "spins opposed in 2/3 of the Rh–Rh pairs at 5.10 Å, 1/3 at 5.34 Å and 2/3 at 7.39 Å", "energy_meV_per_magnetic_atom": 27}]}, "ground_state": {"method": "r²SCAN", "program": "dft", "energy_above_hull_meV_per_atom": 57}, "notes_on_the_results": {"notes": ["By their coarse meshes of k-points, the list's energies can be several meV off.", "The polarisation is averaged over about 0.1 eV, and is negative since it favours the minority spin.", "This is the lowest state found from ten collinear starts. The list's distances and energies, per Rh, are from rougher runs with fewer k-points, on the structure relaxed from parallel spins. With the full k-points, and relaxed only where that promised a gain, the best other state lies 5.1 meV per Rh higher. The list leaves out further states, from +28 up.", "It is a half-metal, with its gap in the majority spin."]}}